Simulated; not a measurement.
{"formula": "K3Pr(PO4)2", "space_group": "P2_1/m", "property": "band gap", "method": {"name": "HSE06, without phonons or spin–orbit coupling", "program": "our DFT code"}, "notes": ["HSE06's band edges were sought on its k-mesh, at points where the ground state's bands lie at or near their edges, and where its own levels pointed to a narrower gap. So a place that symmetry doesn't fix is usually taken from those bands, and is only rough.", "Real 4f levels can lie within the gap, and absorb light below it.", "Coordinates of k are in the reciprocal axes of the conventional cell.", "The remaining notes are on the crystal's structure and ground state.", "Pr is calculated as trivalent, with its 4f electrons held in the core, so their moment and levels are left out. Its PAW file is pslibrary's, regenerated with an added f projector that was set by agreement with VASP.", "Pr's filled 4f level can really lie above the anions' bands, and narrow the gap greatly. Pr₂O₃'s measured optical gap is 3.9 eV (quoted by Boust et al., arXiv:2110.00400), while in our test HSE06 gave 5.3 with Pr's 4f shell frozen."], "structure": {"cell": {"a": 7.459, "b": 5.655, "c": 9.596, "beta": 90.76}, "sites": [["K", "2e", 0.0085, 0.25, 0.1897], ["K", "2e", 0.3003, 0.25, 0.9171], ["K", "2e", 0.8625, 0.25, 0.5951], ["Pr", "2e", 0.5073, 0.25, 0.2932], ["P", "2e", 0.3005, 0.25, 0.5749], ["P", "2e", 0.7374, 0.25, 0.9148], ["O", "2e", 0.216, 0.25, 0.4265], ["O", "2e", 0.5063, 0.25, 0.5576], ["O", "2e", 0.6805, 0.25, 0.0694], ["O", "2e", 0.9408, 0.25, 0.901], ["O", "4f", 0.2421, 0.0268, 0.6548], ["O", "4f", 0.3418, 0.5276, 0.1578]], "relaxed_in": "r²SCAN", "starting_structure": "a calculated one from the Materials Project"}, "values": {"band_gap_eV": 6.64, "gap_type": "indirect", "valence_top_at": "near k = (0, 0.43, 0.5)", "conduction_bottom_at": "Γ", "least_direct_gap_eV": 6.67, "least_direct_gap_at": "Γ"}, "ground_state": {"method": "r²SCAN", "program": "our DFT code", "energy_above_hull_meV_per_atom": 0, "band_gap_eV": 5.55, "magnetic_order_without_4f_moments": "none"}, "notes_on_the_results": {"on_the_method": {"known_error": "In our tests on 19 crystals other than halides to which it gave over 6 eV, HSE06 missed the measured gap, mostly an edge of absorption, by 0.65 eV on average, and was usually too narrow."}}, "run_times": {"this_property": ["Our DFT code, HSE06 single point with band energies (28 atoms, 18 k-points, bands at 7 k-points): 3.7 min on 16 vCPUs (AMD EPYC)."]}}